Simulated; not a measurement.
{"formula": "MgHf6In", "space_group": "P4/mmm", "property": "optical response and colour of a metal", "method": {"name": "r²SCAN", "program": "dft", "known_error": "In our tests on 21 metals, its reflectance near 633 nm missed the measured one by 4 percentage points in the median, but by 19 to 28 in copper, TiN and AuAl₂, and in an earlier test by 38 in VN."}, "notes": ["The spectrum is that of independent particles, without local fields or spin–orbit coupling. The free electrons' damping isn't calculated, but taken as 0.1 eV. The transitions between bands are smeared by 0.1 eV, and their lifetimes, which would smooth peaks and dips, are left out.", "A reflectance is a flat surface's at normal incidence, and the colour is that of its mirror reflection in daylight. They and ε are means over polarisations. The film is free-standing and has that mean ε, and the sunlight is AM1.5G. The sphere is far smaller than the wavelength, and a value for a range is a mean over photon energy.", "The lowest plasmon is taken as the first energy at which ε₁ rises through zero with an ε₂ under 2, or under 5 if that zero is sharp. The strongest peak of energy loss can lie far higher. Over 8 eV ε₁ often grazes zero, so the plasmon can be many eV wide, and another zero could have counted. Its energy hasn't been tested against measurement."], "structure": {"cell": {"a": 4.416, "c": 8.831}, "sites": [["Mg", "1a", 0, 0, 0], ["Hf", "1c", 0.5, 0.5, 0], ["Hf", "1d", 0.5, 0.5, 0.5], ["Hf", "4i", 0, 0.5, 0.25], ["In", "1b", 0, 0, 0.5]], "relaxed_in": "r²SCAN", "starting_structure": "a calculated one from the Alexandria database"}, "values": {"unscreened_plasma_energy_of_free_electrons_eV": 2.68, "polarisation_of_plasmon_and_onset": "none, as they are those of the mean ε", "lowest_plasmon_eV": 14.28, "interband_onset_eV": null, "reflectance_percent": {"450 nm": 51, "550 nm": 59, "633 nm": 58, "650 nm": 59}, "permittivity_at_633_nm": {"ε1": -3.1, "ε2": 23}, "interband_ε2": {"0.5 eV": 74, "0.75 eV": 55, "1 eV": 56, "1.25 eV": 44, "1.5 eV": 30, "2 eV": 23, "3 eV": 13, "5 eV": 6.0}, "plasmonic_quality_−ε1/ε2_at_633_nm": 0.13, "colour_CIELAB": {"L*": 81, "a*": -1, "b*": 6, "C*": 6}, "sunlight_absorbed_by_an_opaque_piece_percent": 39, "daylight_through_a_10_nm_film_percent": 22, "width_of_hyperbolic_range_eV": 0.0, "absorption_of_a_small_sphere_in_water_um2_per_um3": {"400 to 700 nm": 16, "700 to 1350 nm": 4.1}, "mean_interband_ε2_from_800_to_2500_nm": 50}, "ground_state": {"method": "r²SCAN", "program": "dft", "energy_above_hull_meV_per_atom": 51, "magnetic_order": "none"}, "notes_on_the_results": {"notes": ["The mean ε₁ first rises through zero at 0.42 eV, but with an ε₂ of 92 that is too damped to count as a plasmon. The lowest zero that is sharp, or has little loss, is the plasmon at 14.28 eV.", "Up to 8 eV, the mean ε₂ of the transitions between bands has a local peak of 7.3 at 7.1 eV. It is already over 1 at 0.3 eV, the lowest energy that is looked at, so no onset is given. A clear window, in which it stays under 1 just above the plasmon, is looked for only where the plasmon lies under 5 eV.", "At 633 nm, depending on the polarisation, it reflects 59% across c and 57% along c, a contrast of 2 points.", "The absorption of a small sphere of it in water has no strong, clear peak between 0.5 and 5 eV, but rises to 89 μm² per μm³ by 5 eV. The sphere's plasmon needs ε₁ near −3.5 and a small ε₂.", "From 6.45 eV to 6.78 eV, ε₁ is negative for one polarisation and positive for another, and that is the widest of several such stretches. But to count as hyperbolic it has to be larger in size than ε₂ in both, and no such range is 0.05 eV wide. Within that stretch it comes nearest at 6.60 eV, where ε is 0.55 + 5.6i across c and −0.55 + 5.4i along c."]}, "run_times": {"this_property": ["r²SCAN single point with independent-particle optics (8 atoms, 384 k-points, 192-point k-mesh for the optics, 171 bands, k·p interpolation between the k-points): 3.1 min on 4 vCPUs (Intel Xeon)."]}}